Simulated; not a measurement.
{"formula": "Ba3Sr8Ca3", "space_group": "C2/m", "property": "Bader charges", "method": {"name": "r²SCAN, with Bader's analysis of the density", "program": "our DFT code", "known_error": "In our tests on over 100 crystals, our DFT code's and VASP's mean charges of an element differed by 0.01 e in the median, and by about 0.3 e at most, in perchlorates, where our DFT code's match a calculation with all the electrons."}, "notes": ["Sites are numbered by element in the order of the structure's list, and are given only where an element's atoms differ by 0.05 e or more.", "A Bader charge is not an oxidation state: in a salt it's usually smaller, and in an alloy it also counts how the atoms share the space.", "Our own script averages the atoms' charges, and gives any maximum of the density on a bond between two like atoms of a non-metal or metalloid to those atoms.", "Electrons between the atoms, as in an electride, count as an atom's unless the density has a maximum there."], "caution": "The crystal's structure or ground state is in some doubt; see the notes after the results.", "values": {"mean_charges_e": {"Ba": 0.42, "Sr": 0.1, "Ca": -0.68}, "charges_of_unlike_sites_e": {"Ba1": 0.68, "Ba2": 0.29, "Sr1": 0.0, "Sr2": 0.18, "Sr3": 0.07, "Sr4": 0.15, "Ca1": -0.36, "Ca2": -0.85}, "mean_basin_volumes_Å3": {"Ba": 53.1, "Sr": 54.0, "Ca": 66.4}}, "structure": {"cell": {"a": 27.374, "b": 4.216, "c": 18.165, "beta": 131.03}, "sites": [["Ba", "2a", 0, 0, 0], ["Ba", "4i", 0.3532, 0, 0.2438], ["Sr", "4i", 0.1698, 0, 0.9859], ["Sr", "4i", 0.1722, 0, 0.364], ["Sr", "4i", 0.3543, 0, 0.4613], ["Sr", "4i", 0.4992, 0, 0.7628], ["Ca", "2c", 0, 0, 0.5], ["Ca", "4i", 0.2989, 0, 0.7944]], "relaxed_in": "r²SCAN", "starting_structure": "a calculated one from the Alexandria database"}, "ground_state": {"method": "r²SCAN", "program": "our DFT code", "energy_above_hull_meV_per_atom": 60, "magnetic_order": "ferromagnetic", "kind_of_order_is_decided_in_this_method": false}, "notes_on_the_results": {"notes": ["The remaining notes are on the crystal's structure and ground state.", "The magnetic order is undecided, since the lowest states are too close to rank with confidence. DFT often gives a metal weak moments that the real one lacks, so this one's may not be real."]}, "run_times": {"this_property": ["Our DFT code, r²SCAN single point with Bader charges (14 atoms, 135 k-points, spin-polarised): 21 min on 16 vCPUs (AMD EPYC)."]}}